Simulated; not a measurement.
{"formula": "PuPO4", "space_group": "P2_1/c", "property": "magnetic ordering temperature, exchange couplings and magnons", "method": {"name": "r²SCAN+U (U = 1 eV on Pu) fit to collinear orders' energies, with a classical Monte Carlo", "program": "The DFT code and UppASD 6.0.2", "known_error": "Our tests had too few crystals with such spins to give its error."}, "notes": ["These values belong to the calculated collinear order, which may well not be the real one, and another order would have others.", "The couplings are from the energies of collinear orders, with the relaxed crystal held. 27 runs were made, in cells of up to 48 atoms. The k-meshes have 18 to 36 points.", "The Curie–Weiss temperature is much rougher than an ordering temperature, and can have the wrong sign where couplings compete.", "With the same couplings, quantum spins S would have mean-field and Curie–Weiss temperatures (S + 1)/S times as large as these classical ones.", "With a U the couplings and magnons may still be too strong. Classical spins order too low, which can hide that in the temperature.", "The remaining notes are on the crystal's structure and ground state.", "With spin–orbit coupling a gap in r²SCAN+U is usually too narrow, so it needn't be nearer the real one than the gap without.", "r²SCAN+U can choose the wrong magnetic order, or give one to a crystal that really has none."], "caution": "The crystal's structure or ground state is in some doubt; see the notes after the results.", "structure": {"cell": {"a": 6.433, "b": 7.029, "c": 8.143, "beta": 126.35}, "sites": [["Pu", "4e", 0.1838, 0.1654, 0.286], ["P", "4e", 0.3053, 0.6654, 0.1914], ["O", "4e", 0.1121, 0.6671, 0.6124], ["O", "4e", 0.1926, 0.509, 0.2498], ["O", "4e", 0.3306, 0.6062, 0.0218], ["O", "4e", 0.4176, 0.2187, 0.1313]], "relaxed_in": "r²SCAN+U (U = 1 eV on Pu)", "starting_structure": "a calculated one from the Materials Project"}, "values": {"neel_temperature_K": null}, "ground_state": {"method": "r²SCAN+U", "program": "dft", "energy_above_hull_meV_per_atom": 0, "magnetic_order": "antiferromagnetic", "kind_of_order_is_decided_in_this_method": false}, "notes_on_the_results": {"notes": ["Because of the f moments of Pu, none of the figures below is given as a value.", "They are fitted to E = −Σ J e·e over pairs of unit vectors, so a positive J favours parallel spins. There are 16 couplings, out to 7.5 Å, which take in those of longer bonds. Of the couplings, 1 is too small to tell from none, and taken as none. The fit misses the energies by 0.00 meV per spin, where those energies span 1.0 meV per spin. The spins are Pu 5.0 μB, by the orders' net moments. Spin–orbit coupling is left out, and the functional describes the f moments of Pu badly, so what follows may be far from the truth.", "The chief couplings in meV, each with the first atom's number of such neighbours and how their spins lie: Pu–Pu −0.10 (2 at 4.08 Å, opposed), −0.11 (1 at 4.16 Å, opposed), +0.27 (2 at 4.24 Å, parallel), −0.17 (1 at 4.43 Å, opposed), +0.14 (2 at 5.32 Å, parallel), +0.04 (2 at 5.66 Å, opposed), +0.05 (1 at 5.74 Å, opposed), +0.02 (1 at 5.83 Å, opposed), +0.01 (1 at 6.03 Å, opposed), +0.01 (2 at 6.43 Å, parallel), +0.04 (2 at 6.75 Å, parallel), +0.04 (2 at 7.04 Å, parallel), −0.01 (3 at 7.04 Å, opposed), +0.01 (2 at 7.12 Å, parallel).", "All of one atom's couplings add up to: Pu +1.36 meV. In such a sum each counts as positive where it favours this order. In the model, parallel spins lie 0.34 meV per spin above this order, with the structure held.", "In the model this order is stable against every small turn, so no spiral, canting or other order lies lower.", "In a classical Monte Carlo (UppASD) it orders at 3.9 K, against 5.3 K in mean field. The Curie–Weiss temperature is +2.6 K.", "Magnons, by UppASD's linear spin-wave theory without anisotropy: their band is 0.84 meV wide, and long waves travel at 0.14 km/s in the fastest direction and 0.09 in the slowest.", "The remaining notes are on the crystal's structure and ground state.", "The ground state's moments on plutonium are the spins alone, without the orbital moments that spin–orbit coupling brings. The real moments on plutonium, and their order, may be quite different, or they may vanish.", "The magnetic order is undecided, since the lowest states are too close to rank with confidence."]}, "run_times": {"this_property": ["r²SCAN+U single point, 3 runs (24 atoms, 36 k-points, spin-polarised): 77 s to 1.9 min each on 4 vCPUs (AMD EPYC), summing to 4.8 min.", "r²SCAN+U single point, 24 runs (spin-polarised): from 29 s (24 atoms, 36 k-points) to 93 s (48 atoms, 18 k-points) on 16 vCPUs (AMD EPYC), summing to 24 min.", "UppASD, classical Heisenberg Monte Carlo temperature scan with the model's ground state and spin waves (4 spins and 48 couplings per cell, supercells of some thousands of spins): 19 s on 16 vCPUs (AMD EPYC).", "Together these used 6.8 vCPU-hours."]}}